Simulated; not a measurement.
{"formula": "CdZn2S3", "space_group": "Cc", "property": "point defect", "of": {"defect": "S vacancy", "site": ["S", "4a", 0.1357, 0.2625, 0.8717]}, "method": {"name": "HSE06 supercell at one k-point, with the atoms held where r²SCAN left them after a search in PBEsol, and corrected for its size", "program": "VASP 6.6.1, with our DFT code for the band gap and the permittivities, and pydefect 0.10.1 for the correction", "known_error": "Seven anion vacancies' levels were 0.5 eV from measured ones on average."}, "notes": ["Charges from +2 to 0 were calculated, in a supercell of 48 atoms whose images lie 10.3 Å apart. There, at one mean-value k-point, away from Γ, VASP relaxed nine defect structures with PBEsol, and then, with r²SCAN, the best at each charge that the defect held. A relaxation stops, often at its first step in the second functional, once it is predicted to gain under 4 meV more in the first or 8 meV in the second, and that gain is counted. One that runs out of steps may have up to 50 meV left. The size correction (after Kumagai and Oba) uses a static permittivity of 8.8 to 8.9 by axis. Of three sites it is on the one that is lowest at a charge of +2, by 0.05 and 0.05 eV in PBEsol. Its other charges were started only there, and on another site its levels may differ.", "The remaining notes are on the crystal's structure and ground state.", "The gap in r²SCAN is typically 20 to 30% too narrow, by our tests."], "caution": "Some of these results are doubtful; see the notes after them.", "values": {"host_band_gap_eV": 2.82, "stable_charges": [2, 0], "further_charges_may_be_stable": true, "transition_levels": [{"charges": "+2/0", "above_valence_band_eV": 1.58, "below_conduction_band_eV": 1.24}]}, "structure": {"cell": {"a": 6.787, "b": 11.804, "c": 6.76, "beta": 109.08}, "sites": [["Cd", "4a", 0, 0.0869, 0], ["Zn", "4a", 0.0004, 0.417, 0.0028], ["Zn", "4a", 0.0017, 0.2547, 0.5038], ["S", "4a", 0.1053, 0.4185, 0.3696], ["S", "4a", 0.1357, 0.2625, 0.8717], ["S", "4a", 0.1386, 0.0947, 0.3946]], "relaxed_in": "r²SCAN", "starting_structure": "a calculated one from the Alexandria database"}, "ground_state": {"method": "r²SCAN", "program": "our DFT code", "energy_above_hull_meV_per_atom": 10, "magnetic_order": "none"}, "notes_on_the_results": {"notes": ["VASP then ran HSE06 on three of the defect's structures and on the perfect cell, with the atoms held. Those are the states that were stable in r²SCAN or might become so, and the hybrid hasn't tested any other charge. The valence-band top is the perfect cell's highest level, moved by r²SCAN's step from its k-point to the true top, and the gap of 2.8 eV is HSE06's by our DFT code.", "As the Fermi level rises through the gap, the defect's charge seems to go from +2 to 0. (+2/0) lies 1.58 eV above the valence-band top and 1.24 eV below the conduction-band bottom. It takes more than one electron at once (negative U), and there the charge +1 lies 0.30 eV higher. No negative state was found to be stable in the gap.", "Counting from the valence-band top, the study from r²SCAN's energies, in the same gap, has (+2/0) at 1.51 eV.", "At a charge of +2, its 3 nearest Zn (at first 2.35 Å away) move about 0.65 Å outwards, and its nearest Cd (at first 2.53 Å away) moves about 0.55 Å outwards. At a charge of 0, its 3 nearest Zn (at first 2.35 Å away) move by up to 0.4 Å outwards and 0.3 Å inwards, and its nearest Cd (at first 2.53 Å away) moves about 0.95 Å inwards.", "No run was made at a negative charge, since the search stops where PBEsol shows no level of the defect's own for more electrons, so such a state isn't ruled out.", "The study in r²SCAN has these doubts, which the hybrid hasn't tested. A separate search, for the crystal's doping limits or its neutral vacancies, which our DFT code relaxed from a learned potential's guesses, found this defect lower, with a formation energy at the valence-band top of 1.45 eV at a charge of 0, 4.39 eV at −1 and 7.30 eV at −2, though perhaps on another site. So a stable charge or a level may be missing or wrong here.", "HSE06 often makes so wide a gap too narrow, by a few tenths of an eV or, in the widest, by over 2 eV, so levels may lie further from one edge or both than is given, and one just inside the true gap may be missed."]}, "run_times": {"this_property": ["Our DFT code, r²SCAN single point (12 atoms, 36 k-points): 7 s on 4 vCPUs (AMD EPYC 9R45).", "Our DFT code, HSE06 single point (12 atoms, 36 k-points): 59 s on 16 vCPUs (AMD EPYC).", "Our DFT code, r²SCAN single point with band energies (12 atoms, 80 k-points, bands at 4 k-points): 21 s on 4 vCPUs (AMD EPYC).", "Our DFT code, r²SCAN DFPT Γ-point phonons, permittivity and Born charges with their ground state (12 atoms, 4×4×4 k-mesh, further k-points of its own for the field's response): 87 s on 16 vCPUs (AMD EPYC).", "pydefect, finite-size charge corrections, 10 runs: 2 to 3 s each on 4 vCPUs, summing to 22 s.", "Its runs, timed or not, include those on the perfect crystal, and the semilocal search for the defect's structures."]}}